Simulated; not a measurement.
{"formula": "SrNiZrS3", "space_group": "Cmcm", "property": "electric field gradients and quadrupole couplings", "method": {"name": "r²SCAN", "program": "our DFT code", "known_error": "In our tests on 74 crystals, 83 quadrupole couplings of various elements lay typically 10% from the measured ones, and within 25% four times in five, though small ones can be far off."}, "notes": ["The gradients are for atoms at rest. Vzz is the tensor's principal value of largest size. A coupling is the size of eQVzz/h, for the isotope's tabulated quadrupole moment Q (Stone, IAEA, INDC(NDS)-0833, 2021). A site's number counts its element's sites in the structure's order.", "The gradient at Ni is less sure than the known error says. In our repeats of gradients over 0.3 × 10²¹ V/m² that passed our other checks, our DFT code's and VASP's sizes differed by over a quarter at 17 of 48 sites of Ni and 12 of 44 of Ir, against 4% of all others."], "caution": "Some of these results are doubtful; see the notes after them.", "values": {"sites": {"Sr": {"Vzz_1e21_V_per_m2": 2.24, "asymmetry": 0.65, "isotope": "87Sr", "quadrupole_coupling_size_MHz": 16.6, "highest_NQR_line_MHz": 2.66}, "Ni": {"Vzz_1e21_V_per_m2": 1.55, "asymmetry": 0.9, "isotope": "61Ni", "quadrupole_coupling_size_MHz": 6.07, "highest_NQR_line_MHz": 3.42}, "Zr": {"Vzz_1e21_V_per_m2": -3.56, "asymmetry": 0.6, "isotope": "91Zr", "quadrupole_coupling_size_MHz": 15.2, "highest_NQR_line_MHz": 4.29}, "S1": {"Vzz_1e21_V_per_m2": 2.09, "asymmetry": 0.75, "Vzz_axis": "along a", "isotope": "33S", "quadrupole_coupling_size_MHz": 3.51, "highest_NQR_line_MHz": 1.91}, "S2": {"Vzz_1e21_V_per_m2": 2.62, "asymmetry": 0.45, "Vzz_axis": "towards a neighbouring Ni", "isotope": "33S", "quadrupole_coupling_size_MHz": 4.4, "highest_NQR_line_MHz": 2.27}}}, "structure": {"cell": {"a": 3.74, "b": 12.988, "c": 9.588}, "sites": [["Sr", "4c", 0, 0.2553, 0.25], ["Ni", "4c", 0, 0.5284, 0.25], ["Zr", "4a", 0, 0, 0], ["S", "4c", 0, 0.929, 0.25], ["S", "8f", 0, 0.3663, 0.5623]], "relaxed_in": "r²SCAN", "starting_structure": "a calculated one from the Alexandria database"}, "ground_state": {"method": "r²SCAN", "program": "our DFT code", "energy_above_hull_meV_per_atom": 4, "magnetic_order": "none"}, "notes_on_the_results": {"notes": ["By Löwdin's projections, S1's p orbital along the axis of Vzz holds 1.57 electrons, and the two across it 1.58 each on average; S2's p orbital along the axis of Vzz holds 1.57 electrons, and the two across it 1.59 each on average. These counts move charge from anions to cations, so they compare only between sites with like neighbours, and to about 0.03 electron. In our tests an imbalance of under 0.2 electron followed the gradient poorly.", "At Sr, Ni and Zr, a coarser mesh of k-points may change the gradient by up to a quarter, or by 0.04 × 10²¹ V/m² where it is small.", "Where the asymmetry is near 1, Vzz's sign and axis say little.", "The remaining notes are on the crystal's structure and ground state.", "The ground state's bands, in r²SCAN, touch or overlap only slightly, and that functional can close a real gap."]}, "run_times": {"this_property": ["Our DFT code, r²SCAN single point with electric field gradients, 2 runs (12 atoms): 12 s (432 k-points) and 19 s (864 k-points) on 16 vCPUs (AMD EPYC).", "Our DFT code, r²SCAN single point (12 atoms, 432 k-points): 13 s on 16 vCPUs (AMD EPYC).", "Together these used 12 vCPU-minutes."]}}